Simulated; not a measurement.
{"title": "GaCH₃(g) → GaCH₃*, on GaSb(110)", "sort": "adsorption of a growth species", "process": "epitaxy on GaSb from the vapour, or its doping, pretreatment or contamination", "equation": "GaCH₃(g) → GaCH₃*", "surface": "GaSb(110): unreconstructed, and the face of cleavage rather than the usual one of growth. It is clean. In the equation, * marks a group on the surface.", "molecules": ["monomethylgallium"], "series": [{"series": "adsorption of a growth species, as the crystal changes (reaction: GaCH₃(g) → GaCH₃*; face: (110); cover: none)", "what_changes": "the crystal", "here": "GaSb"}, {"series": "adsorption of a growth species, as the reaction changes (crystal: GaSb; face: (110); cover: none)", "what_changes": "the reaction", "here": "GaCH₃(g) → GaCH₃*"}], "method": {"slab": "The slab has 5 atomic layers, and was built at the bulk's r²SCAN+rVV10 lattice constants. Its lowest layer is held, as is the underside's ending of H. The top's reconstruction and cover were chosen, and weren't tested against others. For this record DFT relaxed all but the 24 held atoms of the slab's 72 (Ga₃₀Sb₃₀H₁₂), in a periodic cell of 12.95 by 12.21 Å at 90° (1.58 nm²) that is 27.5 Å high.", "dft": "Plane-wave PAW DFT in our DFT code, with a cutoff of 510 eV (around which the plane waves fade out), a 2×2 mesh of k-points shifted from Γ by 0.5 and 0.5 of a step, Gaussian smearing of 0.02 eV and a dipole correction. Each gas is one molecule in a box, at the same cutoff. Structures were converged on r²SCAN+rVV10's own forces, to 0.03 eV/Å unless a doubt says otherwise, by our optimiser, in which a learned potential only chooses the next point. Each energy is then a single point with a search for lower electronic states, magnetic ones included. The values in HSE06-D3(BJ), rev-vdW-DF2, RPBE and ωB97M-V are such single points on r²SCAN+rVV10's structures, and not those methods' own minima or saddles. RPBE has no dispersion term, so can put a state that dispersion binds, as it does a large adsorbed molecule, far too high.", "search": "Where a state's sites or forms were searched, that was done with the potential PET-MAD (PET-MAD-S 1.6, learned from r²SCAN without spin), with D3(BJ) added. DFT relaxed the lowest few, and its lowest is given, passing over any that were seen to have split or swapped atoms. A lower form may exist."}, "known_errors": ["This sort of step hasn't been checked against measurements. Where 17 of our saddles' energies from the gas were set against experiments, mostly for small molecules on silicon and metals, r²SCAN+rVV10 was off by 0.38 eV on average (70% of their mean size), and too low in 16. On the same structures the error was 0.30 eV (55%) in rev-vdW-DF2, 0.28 eV (51%) in RPBE.", "On our structures, mostly of non-metals, VASP's single points repeated 133 of r²SCAN+rVV10's barriers to 0.008 eV on average (1% of their mean size), and 159 reaction energies to 0.012 eV (1%). A finer k-mesh moved such values by under 0.01 eV on average (under 1%), and by 0.17 eV at most.", "Energies are electronic ones, extrapolated to no smearing, with no zero-point, thermal or entropy terms and no spin–orbit coupling. They hold for this slab and coverage, and the slab's size wasn't varied for this case."], "values": [{"quantity": "adsorption energy", "definition": "The energy with the molecule in the lowest place that was found, less that of the surface and the molecule apart, so it's negative where it binds. No path from the gas was calculated.", "eV": {"r²SCAN+rVV10": -1.84, "HSE06-D3(BJ)": -1.86, "rev-vdW-DF2": -1.56, "RPBE": -1.13, "ωB97M-V": -1.43}, "agreement": "The slab's 4 methods with dispersion agree on the sign, and span 0.43 eV, or 23% of r²SCAN+rVV10's value. RPBE, without dispersion, has the same sign as r²SCAN+rVV10."}], "states": {"about": "All of these are r²SCAN+rVV10's, unless a key names another method. An atom's number is its place in the cell, and a bonded neighbour is any atom within about 1.3 times the sum of the covalent radii, which at a saddle can be a mere contact. A slab's gap and edges are those of the whole thin slab at its k-points, surface states and underside included, so they aren't the material's own. Those points omit Γ, so they can overstate even the slab's gap, and serve only to compare states. Where a molecule has no bound empty level, its LUMO is a state of its box. The dipole is the whole cell's, and is positive where its positive end is on top.", "each": [{"state": "the surface", "formula": "Ga₃₀Sb₃₀H₁₂", "forms_relaxed_by_dft": 1, "gap_eV": {"r²SCAN+rVV10": 1.35, "HSE06-D3(BJ)": 1.69}, "band_edges_from_the_vacuum_eV": {"r²SCAN+rVV10": {"highest_filled": -5.06, "lowest_empty": -3.72}, "HSE06-D3(BJ)": {"highest_filled": -5.2, "lowest_empty": -3.51}}, "dipole_e_Å": 0.03}, {"state": "GaCH₃ in the gas", "formula": "GaCH₃", "bonded_neighbours_Å": {"Ga1": "C2 2.02", "C2": "H5 1.10, H3 1.10, H4 1.10, Ga1 2.02"}, "bader_charges_e": {"Ga1": 0.51, "C2": -0.47}, "homo_lumo_gap_eV": {"r²SCAN+rVV10": 3.1, "HSE06-D3(BJ)": 3.63}}, {"state": "GaCH₃ on the surface", "formula": "Ga₃₁Sb₃₀CH₁₅", "forms_relaxed_by_dft": 2, "bonded_neighbours_Å": {"Ga73": "C74 1.97, Ga7 2.51, Sb10 3.13, Sb12 3.16", "C74": "H77 1.09, H76 1.09, H75 1.09, Ga73 1.97"}, "bader_charges_e": {"Ga73": 0.6, "C74": -0.4}, "gap_eV": {"r²SCAN+rVV10": 1.25, "HSE06-D3(BJ)": 1.56}, "band_edges_from_the_vacuum_eV": {"r²SCAN+rVV10": {"highest_filled": -4.86, "lowest_empty": -3.62}, "HSE06-D3(BJ)": {"highest_filled": -5.0, "lowest_empty": -3.44}}, "dipole_e_Å": 0.21, "positions_Å": "Ga7 0.01 6.19 15.97; Sb10 2.04 10.28 16.17; Sb12 -2.05 10.28 16.18; Ga73 0.02 8.24 17.42; C74 0.02 8.92 19.27; H75 -0.86 8.54 19.79; H76 0.91 8.57 19.78; H77 0.00 10.01 19.30"}]}, "run_times": ["relaxations with the learned potential PET-MAD and D3(BJ) (77 atoms): 141 s on 8 vCPUs (AMD EPYC).", "r²SCAN+rVV10 relaxation in our DFT code, with the learned potential PET-MAD choosing the steps, 3 runs (72 to 77 atoms): 127 to 323 s each on 16 vCPUs (Intel Xeon).", "r²SCAN+rVV10 single point in our DFT code, with a search for lower electronic states, 3 runs (72 to 77 atoms): 210 to 328 s each on 16 vCPUs (Intel Xeon).", "rev-vdW-DF2 single point in our DFT code, with a search for lower electronic states, 2 runs (72 to 77 atoms): 112 to 134 s each on 16 vCPUs (AMD EPYC, Intel Xeon).", "RPBE single point in our DFT code, with a search for lower electronic states, 2 runs (72 to 77 atoms): 93 to 112 s each on 16 vCPUs (AMD EPYC).", "HSE06-D3(BJ) single point in our DFT code, with a search for lower electronic states (72 atoms): 995 s on 16 vCPUs (Intel Xeon).", "ωB97M-V single point in our DFT code, with a search for lower electronic states, 2 runs (72 to 77 atoms): 75 to 90 s each on one H100.", "r²SCAN+rVV10 relaxation of a molecule in our DFT code, with the learned potential PET-MAD choosing the steps (5 atoms): 16 s on 8 vCPUs (AMD EPYC).", "r²SCAN+rVV10 single point of a molecule in our DFT code, with a search for lower electronic states (5 atoms): 24 s on 8 vCPUs (AMD EPYC).", "rev-vdW-DF2 single point of a molecule in our DFT code, with a search for lower electronic states (5 atoms): 12 s on 8 vCPUs (AMD EPYC).", "RPBE single point of a molecule in our DFT code, with a search for lower electronic states (5 atoms): 10 s on 8 vCPUs (AMD EPYC).", "HSE06-D3(BJ) single point of a molecule in our DFT code, with a search for lower electronic states (5 atoms): 21 s on 8 vCPUs (AMD EPYC).", "ωB97M-V single point of a molecule in our DFT code, with a search for lower electronic states (5 atoms): 65 s on 8 vCPUs (AMD EPYC).", "HSE06-D3(BJ) single point in our DFT code, with a search for lower electronic states (77 atoms): 27 s on one H100."]}